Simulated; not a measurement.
{"material": "amorphous SiO₂ on 4H-SiC", "family": "amorphous insulators on GaN and silicon carbide", "design": {"channel": "4H-SiC", "host": "Si", "guest": null, "share": 0.5, "nitrogen": 0}, "what": "band alignment of amorphous SiO₂ on 4H-SiC(0001)", "method": "The line-up is the mean of 10 stacks in r²SCAN, and the insulator's edges are the median of 6 vibrating cells in dielectric-dependent PBE0. All were quenched with the learned potential PET-MAD. The channel's edges are HSE06's, with spin–orbit coupling. The code is our DFT code, but for the channel's lattice and spin–orbit shift and the permittivity, which are VASP's. The interfaces are abrupt, with no interlayer. A stack has a gap if r²SCAN gives it over 0.3 eV at its one k-point. The others are averaged in, and the barriers are unsound if they are the majority. The optical permittivity is from r²SCAN in VASP.", "check_against_measurements": {"summary": "Barriers for holes were compared with 18 photoemission values from three groups, mostly of simple oxides on GaN. A change of insulator within one group's values was 0.63 eV off, against 1.03 eV for predicting no change, but among the metal oxides alone it was hardly better than predicting no change. Barriers for electrons failed the same check (1.6 eV off, no better than no change), and oxynitrides, the interface's own dipole and the other properties are unchecked.", "properties": {"barrier for holes": {"bar": "missed, with an error in a change of 0.63 eV, where 0.5 was allowed and predicting no change gives 1.03", "least_change_taken_as_resolved": "0.65 eV"}}, "failed": {"barrier for electrons": "an error in a change of 1.63 eV, against a bar of 0.50 and 1.60 for predicting no change"}}, "caveats": ["The hybrid's gaps of these glasses can miss those of real films by about 2 eV either way. Silica's is 9.9 eV against a measured 8.9 (Afanas'ev and Stesmans, 2000), and MgO's barriers on GaN are 2.3 eV for holes and 0.1 for electrons, against a measured 1.2 and 2.8 (Supardan and colleagues, 2019)."], "caution": "Some of these results are doubtful; see the notes after them.", "against_photoemission": "In this design's mean, the insulator's conduction edge over the channel's valence edge is 0.31 eV above one group's measured value, and the barrier for holes is 0.62 eV above one group's measured value.", "percent_of_stacks_with_a_gap": 100.0, "channel_gap_ev": 3.137, "values": {"electron_barrier_ev": 3.17, "hole_barrier_ev": 3.523, "insulator_gap_ev": 9.83, "density_g_cm3": 2.308, "optical_permittivity": 2.179}, "standard_errors_of_sampling": {"electron_barrier_ev": 0.218, "hole_barrier_ev": 0.205, "insulator_gap_ev": 0.192, "density_g_cm3": 0.033, "optical_permittivity": 0.02}, "definitions": "The barrier for holes is the channel's valence edge less the insulator's, and that for electrons is the insulator's conduction edge less the channel's. By our own rule, the glass's valence edge passes over one filled level for every 20 anions, which in oxides usually puts it 0.2 to 0.7 eV under the highest, and with nitrogen can put it further. Its conduction edge passes over up to as many empty levels that are spread over fewer than ten atoms.", "notes_on_the_results": {"known_limit": "Against 12 measured cases on GaN and SiC, ten of this method's conduction edges were within about 0.8 eV, as often high as low. MgO's was about 3 eV too low, and that of an oxide of Al and Ti 1.5 eV too high. So a change in the barrier for electrons between insulators was no better than predicting none. "}, "run_times": ["r²SCAN and HSE06 on the channel's crystal in our DFT code (8 atoms): 8 s on 16 vCPUs (Intel Xeon).", "melt, quench and vibrations of the glass with PET-MAD, 6 runs (117 atoms): 2,438 to 2,602 s each on 4 vCPUs (AMD EPYC).", "r²SCAN relaxation of the glass in our DFT code, 6 runs (117 atoms): 114 to 294 s each on 16 vCPUs (AMD EPYC, Intel Xeon).", "levels of the glass in our DFT code, once with HSE06 and twice with dielectric-dependent PBE0, 6 runs (117 atoms): 205 to 374 s each on 16 vCPUs (AMD EPYC, Intel Xeon).", "melt and quench of the insulator on the channel with PET-MAD, 10 runs (288 atoms): 740 to 2,058 s each on 16 vCPUs (AMD EPYC, Intel Xeon).", "r²SCAN relaxation of the stack in our DFT code, 10 runs (384 atoms): 130 to 495 s each on 16 vCPUs (AMD EPYC, Intel Xeon)."]}